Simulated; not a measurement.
{"series": "A radical breaks one of a surface atom's bonds (the etchant: H; the surface: β-Si₃N₄(0001) with 6.0 F and 6.0 NH per nm²; the site: 1; the bond: to *N (a back bond); the atom's end groups: F₃; the atom's bonds to the solid: 1; the earlier steps: 2 × HF)", "what_changes": "the atom that the radical attacks", "about": "These values are gathered from the members' own records, and the series may have further members that aren't given here. A pair of members is compared in the methods that have both. The methods disagree on it if two put it in opposite orders, each by more than any stated margin, and it's otherwise too close to tell if one is within that margin. Signs are counted likewise. A percentage is null where the mean size is within the margin. Agreement between methods doesn't show that they're right.", "quantities": [{"quantity": "the reaction energy, in eV", "methods_and_checks": [{"for": ["its neighbour"], "about": "Plane-wave PAW DFT on slabs in VASP 6.6.1, with no zero-point terms. A learned potential proposed the structures, r²SCAN+rVV10 converged them, and any other method is a single point on those. For five abstractions of H from silanes and germane by H or Br atoms in the gas, whose measured activation energies are 0.03 to 0.22 eV, r²SCAN+rVV10 and HSE06-D3(BJ) gave no barrier, and CCSD(T) on r²SCAN+rVV10's paths was 67% too low, so all missed our mark. The highest step of one atom's removal didn't predict the measured activation energies of eight whole etches of Si and SiO₂, and missed our mark. Three of those, all by halogens or their atoms, had a stage for which no path to a stable product was found, and the other five were off by 0.8 eV on average (about 80%). These checks, and any counts of repeated searches, are from calculations in our DFT code, another code. The quickest 26 of 28 steps that were searched afresh in both codes had the same sort of outcome, though in one a search found only a part of the path. Their r²SCAN+rVV10 barriers and other energies differed by a mean 0.018 eV (under 2%), and by at most 0.05 eV but for two reaction energies (0.13 and 0.28 eV), whose searches probably found different products. The other 2 weren't compared. RPBE has no dispersion term, so can put a state that dispersion binds, as it does a large adsorbed molecule, far too high. The methods' agreement is therefore also counted without it."}, {"for": ["the reacting one"], "about": "Plane-wave PAW DFT on slabs in VASP 6.6.1, with no zero-point terms. A learned potential proposed the structures, r²SCAN+rVV10 converged them, and any other method is a single point on those. For five abstractions of H from silanes and germane by H or Br atoms in the gas, whose measured activation energies are 0.03 to 0.22 eV, r²SCAN+rVV10 and HSE06-D3(BJ) gave no barrier, and CCSD(T) on r²SCAN+rVV10's paths was 67% too low, so all missed our mark. The highest step of one atom's removal didn't predict the measured activation energies of eight whole etches of Si and SiO₂, and missed our mark. Three of those, all by halogens or their atoms, had a stage for which no path to a stable product was found, and the other five were off by 0.8 eV on average (about 80%). These checks, and any counts of repeated searches, are from calculations in our DFT code, another code. The quickest 26 of 28 steps that were searched afresh in both codes had the same sort of outcome, though in one a search found only a part of the path. Their r²SCAN+rVV10 barriers and other energies differed by a mean 0.018 eV (under 2%), and by at most 0.05 eV but for two reaction energies (0.13 and 0.28 eV), whose searches probably found different products. The other 2 weren't compared. RPBE has no dispersion term, so can put a state that dispersion binds, as it does a large adsorbed molecule, far too high. The methods' agreement is therefore also counted without it. A value “on a cluster” is a hybrid's on the slab, corrected to the named method on a cluster that is cut from it, and so isn't independent of that hybrid's."}], "members": [{"member": "its neighbour", "note": "Its own record lists a doubt.", "r²SCAN+rVV10": 0.25, "HSE06-D3(BJ)": 0.24, "rev-vdW-DF2": -0.06, "RPBE": -0.69}, {"member": "the reacting one", "note": "Its own record lists a doubt.", "r²SCAN+rVV10": 0.76, "CCSD(T) on a cluster": 0.96, "HSE06-D3(BJ)": 0.92, "rev-vdW-DF2": 0.43, "RPBE": -0.26, "ωB97M-V on a cluster": 0.96}], "agreement": {"margin": 0.03, "all methods but RPBE and CCSD(T) on a cluster and ωB97M-V on a cluster": {"on_each_member's_sign": {"agree": 1, "disagree": 1}, "on_each_pair's_order": {"agree": 1, "disagree": 0}}, "all methods": {"on_each_member's_sign": {"agree": 0, "disagree": 2}, "on_each_pair's_order": {"agree": 1, "disagree": 0}}, "HSE06-D3(BJ) against r²SCAN+rVV10": {"on_each_member's_sign": {"agree": 2, "disagree": 0}, "on_each_pair's_order": {"agree": 1, "disagree": 0}, "mean_difference": 0.075, "mean_absolute_difference_as_percent_of_the_mean_size": 16.8, "mean_absolute_difference_in_changes_between_members_as_percent_of_their_mean_size": 33.3}, "rev-vdW-DF2 against r²SCAN+rVV10": {"on_each_member's_sign": {"agree": 1, "disagree": 1}, "on_each_pair's_order": {"agree": 1, "disagree": 0}, "mean_difference": -0.32, "mean_absolute_difference_as_percent_of_the_mean_size": 63.4, "mean_absolute_difference_in_changes_between_members_as_percent_of_their_mean_size": 3.9}, "RPBE against r²SCAN+rVV10": {"on_each_member's_sign": {"agree": 0, "disagree": 2}, "on_each_pair's_order": {"agree": 1, "disagree": 0}, "mean_difference": -0.98, "mean_absolute_difference_as_percent_of_the_mean_size": 194.1, "mean_absolute_difference_in_changes_between_members_as_percent_of_their_mean_size": 15.7}}}]}